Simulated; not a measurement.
{"formula": "CrTa2O6", "space_group": "P2_1/c", "property": "a calculation that gave no result", "of": {"calculation": "magnetocrystalline anisotropy", "settings": {"functional": "r2SCAN", "self-consistent": false}}, "method": {"name": "magnetocrystalline anisotropy, for the crystal as relaxed in r²SCAN+U (U = 1 eV on Cr)", "program": "dft"}, "notes": ["The remaining notes are on the crystal's structure and ground state.", "In our tests on oxides, the gap in r²SCAN with a U missed measured ones by 0.5 eV on average, and was about as often too wide as too narrow.", "r²SCAN+U can choose the wrong magnetic order, or give one to a crystal that really has none."], "caution": "The crystal's structure or ground state is in some doubt; see the notes after the results.", "structure": {"cell": {"a": 4.748, "b": 4.756, "c": 10.319, "beta": 116.14}, "sites": [["Cr", "2a", 0, 0, 0], ["Ta", "4e", 0.3322, 0.0163, 0.3326], ["O", "4e", 0.0266, 0.1867, 0.8264], ["O", "4e", 0.3103, 0.6893, 0.9989], ["O", "4e", 0.3913, 0.226, 0.1839]], "relaxed_in": "r²SCAN+U (U = 1 eV on Cr)", "starting_structure": "a calculated one from the Materials Project"}, "ground_state": {"method": "r²SCAN+U", "program": "dft", "energy_above_hull_meV_per_atom": 22, "magnetic_order": "antiferromagnetic"}, "notes_on_the_results": {"notes": ["The anisotropy is not settled, since second variation comes out unstable, and self-consistent runs alone aren't made for an order of so low a symmetry. The finest k-mesh has 64 points, with a smearing of 0.05 eV. An unstable response may be the method's fault, or the calculated collinear order may be no minimum.", "The remaining notes are on the crystal's structure and ground state.", "The lowest calculated mixture of competing phases rests on the fitted energy of Cr, with which that metal's compounds are usually off by 0.1 eV for each of its atoms, and seldom by over 0.3. Alloys and other metal-rich compounds of Cr are left out in r²SCAN+U, and one of them might lower the mixture."]}, "run_times": {"this_calculation": ["r²SCAN single point with force-theorem magnetic anisotropy, stopped by an error, 3 runs (18 atoms, 64 k-points, spin-polarised): 31 to 68 s each on 16 vCPUs (AMD EPYC), summing to 2.3 min.", "r²SCAN single point (18 atoms, 64 k-points, spin-polarised): 18 s on 16 vCPUs (AMD EPYC).", "pymatgen, Ewald sums of magnetic dipoles: 1 s on 4 vCPUs (AMD EPYC).", "Together these used 42 vCPU-minutes."]}}